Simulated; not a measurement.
{"formula": "Rb2Y2ZrS6", "space_group": "C2/m", "property": "orbital make-up of the electronic states", "method": {"name": "r²SCAN+rVV10, with Löwdin's projections of the states", "program": "our DFT code", "known_error": "In our tests on 61 crystals, our DFT code and VASP agreed within 0.05 eV on a centre and 1 point on a share nine times in ten, but another choice of orbitals often changes a share by 10 to 60% of itself, and typically moves a centre by 0.1 eV, or by 0.3 for an early metal's d and 0.7 for a metal's p."}, "notes": ["Our DFT code projects the states on free atoms' orbitals, made orthogonal by Löwdin's method, and our own script averages over energy, so counts and shares are approximate.", "A shell's centre is the mean energy of the middle 80% of its filled states, over all its element's atoms, and its marks are the means around their 10% and 90% points. Its count includes its share of the bonds, so a formally empty shell has one too.", "Energies are from the valence-band top, and states are counted down to −17 eV. A shell may have gaps between its marks, so its centre is a mean and needn't be a level. Weight in a distant band can pull a mark far out, and the centre too.", "The shares of the highest filled and the lowest empty state are means over any states that are degenerate with them. Those within 0.3 eV can differ, since a flatter band nearby can outweigh that state.", "The rest of the states lies in shells that aren't named, such as most elements' outer s, or in no orbital, as between the atoms. Most metals' empty p shells aren't projected on, so their neighbours' counts and shares take in part of that weight.", "The d shell of Y is wide enough to take in part of the neighbours' states, so its weight in the filled states can be too high.", "These states are calculated without spin–orbit coupling, which would split Rb 4p.", "The remaining notes are on the crystal's structure and ground state.", "The gap in r²SCAN+rVV10 is typically 20 to 30% too narrow, by our tests."], "values": {"filled_shells": {"Rb 4p": {"electrons_per_atom": 6.0, "centre_eV": -10.13, "lower_mark_eV": -10.7, "upper_mark_eV": -9.9}, "Y 4d": {"electrons_per_atom": 1.8, "centre_eV": null, "lower_mark_eV": null, "upper_mark_eV": -1.1}, "Zr 4d": {"electrons_per_atom": 2.5, "centre_eV": null, "lower_mark_eV": null, "upper_mark_eV": -1.7}, "S 3p": {"electrons_per_atom": 4.9, "centre_eV": -1.64, "lower_mark_eV": -2.8, "upper_mark_eV": -0.5}}, "shares_within_0.3_eV_of_the_valence_band_top_percent": {"S 3p": 95, "Y 4d": 2, "Zr 4d": 1, "the rest": 2}, "shares_within_0.3_eV_of_the_conduction_band_bottom_percent": {"Zr 4d": 47, "Y 4d": 28, "S 3p": 14, "the rest": 11}, "shares_of_the_highest_filled_state_percent": {"S 3p": 98, "the rest": 2}, "shares_of_the_lowest_empty_state_percent": {"Zr 4d": 42, "Y 4d": 32, "S 3p": 13, "the rest": 13}}, "structure": {"cell": {"a": 6.792, "b": 11.694, "c": 8.086, "beta": 106.68}, "sites": [["Rb", "4g", 0, 0.1702, 0], ["Y", "4h", 0, 0.3335, 0.5], ["Zr", "2c", 0, 0, 0.5], ["S", "4i", 0.2519, 0, 0.3125], ["S", "8j", 0.2234, 0.1586, 0.6883]], "relaxed_in": "r²SCAN+rVV10", "starting_structure": "a calculated one from the Alexandria database"}, "ground_state": {"method": "r²SCAN+rVV10", "program": "our DFT code", "energy_above_hull_meV_per_atom": 0, "magnetic_order": "none"}, "notes_on_the_results": {"notes": ["Part of Y 4d lies far down, among the s bands, which pull its lower mark down to −11.4 eV, and can pull its centre too, which comes out at −3.04 eV, so neither is given as a value.", "Part of Zr 4d lies far down, among the s bands, which pull its lower mark down to −9.1 eV, and can pull its centre too, which comes out at −2.78 eV, so neither is given as a value.", "The highest energy at which Rb 4p holds most of the states is −9.80 eV, and the next band begins 6.30 eV above that."]}, "run_times": {"this_property": ["Our DFT code, r²SCAN+rVV10 single point with density of states (11 atoms, 100 k-points, 700-point k-mesh for the density of states): 24 s on 16 vCPUs (Intel Xeon)."]}}